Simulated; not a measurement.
{"formula": "Na2Zn3(SeO3)4", "space_group": "C2/c", "property": "relaxed structure and ground state", "method": {"name": "vdW-DF2", "program": "VASP 6.6.1", "in_general": "The crystal is relaxed with density functional theory in VASP, a plane-wave PAW code, using vdW-DF2, a nonlocal van der Waals functional, with spin. DFT starts from a learned potential's guess (PET-MAD or PET-OMat) where that lies near the starting structure, and from the starting structure too where the guess goes far. A few collinear magnetic orders are tried wherever a moment survives, and the relaxation keeps the starting symmetry unless such an order lowers it. All this is at 0 K, for perfectly ordered crystals, without zero-point energy, spin–orbit coupling or a Hubbard U. VASP gives the energies, forces and stresses, and our own optimiser moves the atoms and the cell, with the stress corrected for the finite cutoff."}, "values": {"volume_Å3_per_atom": 15.42, "density_g_per_cm3": 3.85, "formation_energy_eV_per_atom": -1.326, "band_gap_eV": 3.35, "least_direct_gap_eV": 3.36, "magnetic_order": "none"}, "structure": {"cell": {"a": 12.511, "b": 6.814, "c": 15.192, "beta": 90.63}, "sites": [["Na", "8f", 0.128, 0.1393, 0.4648], ["Zn", "4e", 0, 0.2445, 0.25], ["Zn", "8f", 0.0118, 0.3037, 0.8702], ["Se", "8f", 0.1409, 0.3274, 0.0678], ["Se", "8f", 0.1848, 0.0939, 0.7359], ["O", "8f", 0.034, 0.4128, 0.1413], ["O", "8f", 0.0616, 0.2036, 0.9886], ["O", "8f", 0.1016, 0.0918, 0.6414], ["O", "8f", 0.1376, 0.3016, 0.7916], ["O", "8f", 0.1291, 0.1032, 0.2982], ["O", "8f", 0.1813, 0.46, 0.5191]], "relaxed_in": "vdW-DF2", "starting_structure": "a measured one from the Crystallography Open Database", "before_relaxation": {"space_group": "C2/c", "cell": {"a": 12.141, "b": 6.731, "c": 14.552, "beta": 90.17}, "sites": [["Na", "8f", 0.1274, 0.1345, 0.463], ["Zn", "4e", 0, 0.2201, 0.25], ["Zn", "8f", 0.005, 0.3173, 0.8678], ["Se", "8f", 0.1392, 0.3296, 0.0681], ["Se", "8f", 0.1821, 0.1061, 0.7315], ["O", "8f", 0.0286, 0.393, 0.1397], ["O", "8f", 0.0703, 0.2133, 0.9828], ["O", "8f", 0.1, 0.0855, 0.6373], ["O", "8f", 0.1248, 0.3113, 0.7776], ["O", "8f", 0.1312, 0.0825, 0.2971], ["O", "8f", 0.1694, 0.4487, 0.5275]]}}, "measured": ["Measured at 293 K: a = 12.141 Å, b = 6.731 Å, c = 14.552 Å and β = 90.17° (Lü et al., Journal of Solid State Chemistry, 2016; COD 1560651). The relaxed volume is 8.9% larger. In the measured cell, the relaxed fractional coordinates put every atom within 0.27 Å of its measured place."], "notes_on_the_results": {"notes": ["Relaxed Na₂Zn₃(SeO₃)₄: space group C2/c, 42 atoms in the primitive cell, 15.42 Å³ per atom, 3.85 g/cm³", "Neighbours: Na has 7 O (6 at 2.43 to 2.73 and 1 at 3.18 Å) [1 more O at 3.64 Å]. Zn1 and Zn2 have 4 O at 1.99 to 2.06 Å [ZnO₄ tetrahedron, angles 93 to 123°]. Se1 and Se2 have 3 O at 1.71 to 1.85 Å [SeO₃ trigonal pyramid]. O1 has 1 Se at 1.85 Å, 2 Zn at 2.02 and 2.06 Å and 1 Na at 3.18 Å. O2 has 1 Se at 1.76 Å, 1 Zn at 2.02 Å (Se–O–Zn 128°) and 2 Na at 2.51 and 2.52 Å. O3 and O5 have 1 Se at 1.76 to 1.79 Å, 1 Zn at 2.01 to 2.03 Å (Se–O–Zn 118 to 119°) and 1 Na at 2.54 to 2.73 Å. O4 has 1 Se at 1.76 Å and 1 Zn at 1.99 Å (Se–O–Zn 125°). O6 has 1 Se at 1.71 Å and 2 Na at 2.43 and 2.49 Å. The shortest Na–Zn distance is 3.27 Å, Na–Se 3.55 Å, Na–Na 3.56 Å and Zn–Zn 3.58 Å.", "Formation energy: −1.326 eV per atom, from bcc Na (space group Im-3m), hcp Zn (space group P6_3/mmc), trigonal Se (space group P3_121) and O₂ molecules.", "Magnetism: no moments survive from a start with parallel spins.", "Band gap (vdW-DF2): 3.35 eV, indirect, from the zone-boundary point k = (1, 0, 0) to a point near k = (0.89, 0, −0.47). At their nearest, the two edges' k-points lie 0.20 Å⁻¹ apart. The least direct gap is 3.36 eV, at a point near k = (0.94, 0, −0.15). Here k is in the reciprocal axes of the conventional cell."]}, "run_times": {"this_calculation": ["The learned potential PET-MAD, first guess at the structure, which DFT may not use (42 atoms): 13 s on 4 vCPUs (Intel Xeon).", "VASP, vdW-DF2 single point, 2 runs (42 atoms): 4.9 min (30 k-points) and 8.8 min (9 k-points, spin-polarised, light settings) on 32 vCPUs.", "The learned potential PET-OMat, finite-difference Hessian to precondition DFT's relaxation (42 atoms): 13 s on 4 vCPUs (Intel Xeon).", "VASP, vdW-DF2 relaxation (42 atoms, 9 k-points, 5 steps): 8.3 min on 32 vCPUs (AMD EPYC).", "VASP, vdW-DF2 single point with band energies (42 atoms, 16 k-points, bands at 71 k-points): 16 min on 32 vCPUs (AMD EPYC).", "Together these used 20 vCPU-hours."]}}